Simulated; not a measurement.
{"formula": "Mn3Cr2Te8", "space_group": "P-3m1", "property": "surface energy and work function", "of": {"face": "(0 0 0 1)", "termination": "half a plane of Cr, with 3 Te at 1.55 Å beneath it as cut"}, "method": {"name": "r²SCAN+rVV10 on a slab", "program": "dft", "known_error": "In our r²SCAN tests on four faces of Fe and Ni, work functions were 0.25 to 1.0 eV too low, and Fe's mean surface energy matched measurement; other magnets' are untested."}, "notes": ["The slab was started in the crystal's magnetic order, and no other was tried at the face.", "The surface stress is rough: in our test on one face of a metal, it went from 0.8 to 1.9 N/m with the mesh and the thickness.", "The moments are sizes, for each element's outermost atoms, however deep those lie. Each is within a sphere whose radius is about 0.4 of its atom's shortest bond, so a change in that bond at the face changes the value by that alone.", "The cut leaves half of one plane on each side, and a face that ends in a whole plane can have very different values.", "The cut breaks 5.5 Cr–Te (2.75 Å) and 1.8 Cr–Cr (3.10 Å) bonds per nm², for the two new faces together.", "The slab is bare and stoichiometric. A learned potential (PET-OMat) chose its cut and starting positions, from which r²SCAN+rVV10 relaxed it. A reconstruction may have been missed, and no other thickness was tried.", "The values leave out spin–orbit coupling.", "The remaining notes are on the crystal's structure and ground state.", "r²SCAN+rVV10 can give a metal moments that are too large, or that the real one lacks, and can choose the wrong order."], "values": {"surface_energy_J_per_m2": 0.46, "work_function_eV": 4.64, "tensile_surface_stress_averaged_over_directions_N_per_m": 0.5, "outer_atoms_move_out_from_slab_middle_A": {"Cr": -0.1}, "moment_within_spheres_of_topmost_atoms_μB": {"Cr": 3.75, "Mn": 3.89}, "their_moment_within_spheres_in_the_crystal_μB": {"Cr": 3.42, "Mn": 3.94}}, "structure": {"cell": {"a": 7.948, "c": 6.199}, "sites": [["Mn", "3e", 0.5, 0, 0], ["Cr", "1a", 0, 0, 0], ["Cr", "1b", 0, 0, 0.5], ["Te", "2d", "1/3", "2/3", 0.2356], ["Te", "6i", 0.1654, 0.8346, 0.7499]], "relaxed_in": "r²SCAN+rVV10", "starting_structure": "a calculated one, made by putting other elements into a structure from the Materials Project or the Crystallography Open Database and relaxing it with the learned potential PET-OMat", "slab": {"atoms": 52, "thickness_A": 12.4, "surface_cell": {"a": 7.95, "b": 13.77, "gamma": 90.0}}}, "ground_state": {"method": "r²SCAN+rVV10", "program": "dft", "energy_above_hull_meV_per_atom": 10, "magnetic_order": "ferromagnetic"}, "notes_on_the_results": {"notes": ["Another cut of this face gives 0.47 J/m², as the mean of its two sides."]}, "run_times": {"this_property": ["The learned potential PET-OMat, first guess at the structure, which DFT may not use (13 atoms): 9 s on 4 vCPUs (Intel Xeon).", "The learned potential PET-OMat, screening and relaxations of candidate slabs, 3 runs (at most 96 atoms): from 64 s (1 face) to 3.1 min (12 faces) on 16 vCPUs (AMD EPYC), summing to 6.2 min.", "r²SCAN+rVV10 relaxation in a fixed cell, 5 runs (spin-polarised, cell with vacuum): from 1.9 min (26 atoms, 25 k-points, 5 steps) to 6.2 min (39 atoms, 25 k-points, 5 steps) on 16 vCPUs (Intel Xeon), summing to 21 min.", "r²SCAN+rVV10 single point, 9 runs (spin-polarised): from 38 s (13 atoms, 539 k-points) to 5.8 min (52 atoms, 28 k-points, cell with vacuum) on 16 vCPUs (Intel Xeon), summing to 28 min.", "Together these used 15 vCPU-hours.", "These runs were for 5 cuts of its faces together."]}}